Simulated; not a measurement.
{"series": "dissociative adsorption, as the crystal changes (reaction: H₂(g) → H* + H*; face: (000-1)-2×2 with metal adatoms; cover of the other sites: none; site: an adatom and the nearest rest atom)", "what_changes": "the crystal", "about": "These values are gathered from the members' own records, and the series may have further members that aren't given here. A pair of members is compared in the methods that have both. The methods disagree on it if two put it in opposite orders, each by more than any stated margin, and it's otherwise too close to tell if one is within that margin. Signs are counted likewise. A percentage is null where the mean size is within the margin. Agreement between methods doesn't show that they're right.", "quantities": [{"quantity": "the barrier from the lowest earlier minimum on the surface to the saddle, in eV", "methods_and_checks": ["Plane-wave PAW DFT on slabs in the DFT code, with no zero-point terms. A learned potential proposed the structures, r²SCAN+rVV10 converged them, and any other method is a single point on those. This sort of step missed our check against measurements. Against 3 measured activation energies of hydrides' and HCl's sticking on Si(001) and Ge(001), with zero-point terms added and the lowest of our mechanisms for each, r²SCAN+rVV10 was off by 0.33 eV on average (98% of their mean size), and too low in each. On the same structures the error was 0.26 eV (77%) in HSE06-D3(BJ), 0.21 eV (62%) in rev-vdW-DF2, 0.19 eV (57%) in RPBE. An apparent activation energy of sticking is only a rough measure of the saddle's energy from the gas. RPBE has no dispersion term, so can put a state that dispersion binds, as it does a large adsorbed molecule, far too high. The methods' agreement is therefore also counted without it."], "members": [{"member": "AlN, at an adatom and the nearest rest atom (bare Al and bare N)", "r²SCAN+rVV10": 0.39, "HSE06-D3(BJ)": 0.38, "rev-vdW-DF2": 0.31, "RPBE": 0.4, "ωB97M-V": 0.58}, {"member": "GaN, at an adatom and the nearest rest atom (bare Ga and bare N)", "r²SCAN+rVV10": 0.3, "HSE06-D3(BJ)": 0.31, "rev-vdW-DF2": 0.29, "RPBE": 0.39}, {"member": "InN, at an adatom and the nearest rest atom (bare In and bare N)", "r²SCAN+rVV10": 0.24, "HSE06-D3(BJ)": 0.25, "rev-vdW-DF2": 0.27, "RPBE": 0.37}], "agreement": {"margin": 0.03, "all methods but RPBE": {"on_each_member's_sign": {"agree": 3, "disagree": 0}, "on_each_pair's_order": {"agree": 1, "disagree": 0, "too_close_to_tell": 2}}, "all methods": {"on_each_member's_sign": {"agree": 3, "disagree": 0}, "on_each_pair's_order": {"agree": 0, "disagree": 0, "too_close_to_tell": 3}}, "HSE06-D3(BJ) against r²SCAN+rVV10": {"on_each_member's_sign": {"agree": 3, "disagree": 0}, "on_each_pair's_order": {"agree": 3, "disagree": 0}, "mean_difference": 0.00333, "mean_absolute_difference_as_percent_of_the_mean_size": 3.2, "mean_absolute_difference_in_changes_between_members_as_percent_of_their_mean_size": 13.3}, "rev-vdW-DF2 against r²SCAN+rVV10": {"on_each_member's_sign": {"agree": 3, "disagree": 0}, "on_each_pair's_order": {"agree": 1, "disagree": 0, "too_close_to_tell": 2}, "mean_difference": -0.02, "mean_absolute_difference_as_percent_of_the_mean_size": 12.9, "mean_absolute_difference_in_changes_between_members_as_percent_of_their_mean_size": 73.3}, "RPBE against r²SCAN+rVV10": {"on_each_member's_sign": {"agree": 3, "disagree": 0}, "on_each_pair's_order": {"agree": 0, "disagree": 0, "too_close_to_tell": 3}, "mean_difference": 0.0767, "mean_absolute_difference_as_percent_of_the_mean_size": 24.7, "mean_absolute_difference_in_changes_between_members_as_percent_of_their_mean_size": 80.0}}}, {"quantity": "the largest rise on the whole way from the reactants to the products, any desorption included, in eV", "methods_and_checks": ["Plane-wave PAW DFT on slabs in the DFT code, with no zero-point terms. A learned potential proposed the structures, r²SCAN+rVV10 converged them, and any other method is a single point on those. This sort of step missed our check against measurements. Against 3 measured activation energies of hydrides' and HCl's sticking on Si(001) and Ge(001), with zero-point terms added and the lowest of our mechanisms for each, r²SCAN+rVV10 was off by 0.33 eV on average (98% of their mean size), and too low in each. On the same structures the error was 0.26 eV (77%) in HSE06-D3(BJ), 0.21 eV (62%) in rev-vdW-DF2, 0.19 eV (57%) in RPBE. An apparent activation energy of sticking is only a rough measure of the saddle's energy from the gas. RPBE has no dispersion term, so can put a state that dispersion binds, as it does a large adsorbed molecule, far too high. The methods' agreement is therefore also counted without it."], "members": [{"member": "AlN, at an adatom and the nearest rest atom (bare Al and bare N)", "r²SCAN+rVV10": 0.39, "HSE06-D3(BJ)": 0.38, "rev-vdW-DF2": 0.31, "RPBE": 0.4, "ωB97M-V": 0.58}, {"member": "GaN, at an adatom and the nearest rest atom (bare Ga and bare N)", "r²SCAN+rVV10": 0.3, "HSE06-D3(BJ)": 0.31, "rev-vdW-DF2": 0.29, "RPBE": 0.39}, {"member": "InN, at an adatom and the nearest rest atom (bare In and bare N)", "r²SCAN+rVV10": 0.24, "HSE06-D3(BJ)": 0.25, "rev-vdW-DF2": 0.27, "RPBE": 0.37}], "agreement": {"margin": 0.03, "all methods but RPBE": {"on_each_member's_sign": {"agree": 3, "disagree": 0}, "on_each_pair's_order": {"agree": 1, "disagree": 0, "too_close_to_tell": 2}}, "all methods": {"on_each_member's_sign": {"agree": 3, "disagree": 0}, "on_each_pair's_order": {"agree": 0, "disagree": 0, "too_close_to_tell": 3}}, "HSE06-D3(BJ) against r²SCAN+rVV10": {"on_each_member's_sign": {"agree": 3, "disagree": 0}, "on_each_pair's_order": {"agree": 3, "disagree": 0}, "mean_difference": 0.00333, "mean_absolute_difference_as_percent_of_the_mean_size": 3.2, "mean_absolute_difference_in_changes_between_members_as_percent_of_their_mean_size": 13.3}, "rev-vdW-DF2 against r²SCAN+rVV10": {"on_each_member's_sign": {"agree": 3, "disagree": 0}, "on_each_pair's_order": {"agree": 1, "disagree": 0, "too_close_to_tell": 2}, "mean_difference": -0.02, "mean_absolute_difference_as_percent_of_the_mean_size": 12.9, "mean_absolute_difference_in_changes_between_members_as_percent_of_their_mean_size": 73.3}, "RPBE against r²SCAN+rVV10": {"on_each_member's_sign": {"agree": 3, "disagree": 0}, "on_each_pair's_order": {"agree": 0, "disagree": 0, "too_close_to_tell": 3}, "mean_difference": 0.0767, "mean_absolute_difference_as_percent_of_the_mean_size": 24.7, "mean_absolute_difference_in_changes_between_members_as_percent_of_their_mean_size": 80.0}}}, {"quantity": "the saddle's energy from the gas, in eV", "methods_and_checks": ["Plane-wave PAW DFT on slabs in the DFT code, with no zero-point terms. A learned potential proposed the structures, r²SCAN+rVV10 converged them, and any other method is a single point on those. This sort of step missed our check against measurements. Against 3 measured activation energies of hydrides' and HCl's sticking on Si(001) and Ge(001), with zero-point terms added and the lowest of our mechanisms for each, r²SCAN+rVV10 was off by 0.33 eV on average (98% of their mean size), and too low in each. On the same structures the error was 0.26 eV (77%) in HSE06-D3(BJ), 0.21 eV (62%) in rev-vdW-DF2, 0.19 eV (57%) in RPBE. An apparent activation energy of sticking is only a rough measure of the saddle's energy from the gas. RPBE has no dispersion term, so can put a state that dispersion binds, as it does a large adsorbed molecule, far too high. The methods' agreement is therefore also counted without it."], "members": [{"member": "AlN, at an adatom and the nearest rest atom (bare Al and bare N)", "r²SCAN+rVV10": 0.19, "HSE06-D3(BJ)": 0.13, "rev-vdW-DF2": 0.19, "RPBE": 0.36, "ωB97M-V": 0.36}, {"member": "GaN, at an adatom and the nearest rest atom (bare Ga and bare N)", "r²SCAN+rVV10": 0.2, "HSE06-D3(BJ)": 0.17, "rev-vdW-DF2": 0.2, "RPBE": 0.4}, {"member": "InN, at an adatom and the nearest rest atom (bare In and bare N)", "r²SCAN+rVV10": 0.14, "HSE06-D3(BJ)": 0.11, "rev-vdW-DF2": 0.18, "RPBE": 0.38}], "agreement": {"margin": 0.03, "all methods but RPBE": {"on_each_member's_sign": {"agree": 3, "disagree": 0}, "on_each_pair's_order": {"agree": 0, "disagree": 0, "too_close_to_tell": 3}}, "all methods": {"on_each_member's_sign": {"agree": 3, "disagree": 0}, "on_each_pair's_order": {"agree": 0, "disagree": 0, "too_close_to_tell": 3}}, "HSE06-D3(BJ) against r²SCAN+rVV10": {"on_each_member's_sign": {"agree": 3, "disagree": 0}, "on_each_pair's_order": {"agree": 1, "disagree": 0, "too_close_to_tell": 2}, "mean_difference": -0.04, "mean_absolute_difference_as_percent_of_the_mean_size": 22.6, "mean_absolute_difference_in_changes_between_members_as_percent_of_their_mean_size": 50.0}, "rev-vdW-DF2 against r²SCAN+rVV10": {"on_each_member's_sign": {"agree": 3, "disagree": 0}, "on_each_pair's_order": {"agree": 0, "disagree": 0, "too_close_to_tell": 3}, "mean_difference": 0.0133, "mean_absolute_difference_as_percent_of_the_mean_size": 7.5, "mean_absolute_difference_in_changes_between_members_as_percent_of_their_mean_size": 66.7}, "RPBE against r²SCAN+rVV10": {"on_each_member's_sign": {"agree": 3, "disagree": 0}, "on_each_pair's_order": {"agree": 0, "disagree": 0, "too_close_to_tell": 3}, "mean_difference": 0.203, "mean_absolute_difference_as_percent_of_the_mean_size": 115.1, "mean_absolute_difference_in_changes_between_members_as_percent_of_their_mean_size": 116.7}}}, {"quantity": "the adsorption energy, in eV", "methods_and_checks": ["Plane-wave PAW DFT on slabs in the DFT code, with no zero-point terms. A learned potential proposed the structures, r²SCAN+rVV10 converged them, and any other method is a single point on those. This sort of step missed our check against measurements. Against 3 measured activation energies of hydrides' and HCl's sticking on Si(001) and Ge(001), with zero-point terms added and the lowest of our mechanisms for each, r²SCAN+rVV10 was off by 0.33 eV on average (98% of their mean size), and too low in each. On the same structures the error was 0.26 eV (77%) in HSE06-D3(BJ), 0.21 eV (62%) in rev-vdW-DF2, 0.19 eV (57%) in RPBE. An apparent activation energy of sticking is only a rough measure of the saddle's energy from the gas. RPBE has no dispersion term, so can put a state that dispersion binds, as it does a large adsorbed molecule, far too high. The methods' agreement is therefore also counted without it."], "members": [{"member": "AlN, at an adatom and the nearest rest atom (bare Al and bare N)", "r²SCAN+rVV10": -0.2, "HSE06-D3(BJ)": -0.25, "rev-vdW-DF2": -0.12, "RPBE": -0.04, "ωB97M-V": -0.22}, {"member": "GaN, at an adatom and the nearest rest atom (bare Ga and bare N)", "r²SCAN+rVV10": -0.1, "HSE06-D3(BJ)": -0.14, "rev-vdW-DF2": -0.09, "RPBE": 0.01}, {"member": "InN, at an adatom and the nearest rest atom (bare In and bare N)", "r²SCAN+rVV10": -0.1, "HSE06-D3(BJ)": -0.14, "rev-vdW-DF2": -0.09, "RPBE": 0.01}], "agreement": {"margin": 0.03, "all methods but RPBE": {"on_each_member's_sign": {"agree": 3, "disagree": 0}, "on_each_pair's_order": {"agree": 0, "disagree": 0, "too_close_to_tell": 3}}, "all methods": {"on_each_member's_sign": {"agree": 1, "disagree": 0, "too_close_to_tell": 2}, "on_each_pair's_order": {"agree": 0, "disagree": 0, "too_close_to_tell": 3}}, "HSE06-D3(BJ) against r²SCAN+rVV10": {"on_each_member's_sign": {"agree": 3, "disagree": 0}, "on_each_pair's_order": {"agree": 2, "disagree": 0, "too_close_to_tell": 1}, "mean_difference": -0.0433, "mean_absolute_difference_as_percent_of_the_mean_size": 32.5, "mean_absolute_difference_in_changes_between_members_as_percent_of_their_mean_size": 10.0}, "rev-vdW-DF2 against r²SCAN+rVV10": {"on_each_member's_sign": {"agree": 3, "disagree": 0}, "on_each_pair's_order": {"agree": 0, "disagree": 0, "too_close_to_tell": 3}, "mean_difference": 0.0333, "mean_absolute_difference_as_percent_of_the_mean_size": 25.0, "mean_absolute_difference_in_changes_between_members_as_percent_of_their_mean_size": 70.0}, "RPBE against r²SCAN+rVV10": {"on_each_member's_sign": {"agree": 1, "disagree": 0, "too_close_to_tell": 2}, "on_each_pair's_order": {"agree": 2, "disagree": 0, "too_close_to_tell": 1}, "mean_difference": 0.127, "mean_absolute_difference_as_percent_of_the_mean_size": 95.0, "mean_absolute_difference_in_changes_between_members_as_percent_of_their_mean_size": 50.0}}}, {"quantity": "the reaction energy, in eV", "methods_and_checks": ["Plane-wave PAW DFT on slabs in the DFT code, with no zero-point terms. A learned potential proposed the structures, r²SCAN+rVV10 converged them, and any other method is a single point on those. This sort of step missed our check against measurements. Against 3 measured activation energies of hydrides' and HCl's sticking on Si(001) and Ge(001), with zero-point terms added and the lowest of our mechanisms for each, r²SCAN+rVV10 was off by 0.33 eV on average (98% of their mean size), and too low in each. On the same structures the error was 0.26 eV (77%) in HSE06-D3(BJ), 0.21 eV (62%) in rev-vdW-DF2, 0.19 eV (57%) in RPBE. An apparent activation energy of sticking is only a rough measure of the saddle's energy from the gas. RPBE has no dispersion term, so can put a state that dispersion binds, as it does a large adsorbed molecule, far too high. The methods' agreement is therefore also counted without it."], "members": [{"member": "AlN, at an adatom and the nearest rest atom (bare Al and bare N)", "r²SCAN+rVV10": -2.57, "HSE06-D3(BJ)": -2.73, "rev-vdW-DF2": -2.39, "RPBE": -2.34, "ωB97M-V": -2.71}, {"member": "GaN, at an adatom and the nearest rest atom (bare Ga and bare N)", "r²SCAN+rVV10": -2.86, "HSE06-D3(BJ)": -3.08, "rev-vdW-DF2": -2.61, "RPBE": -2.53}, {"member": "InN, at an adatom and the nearest rest atom (bare In and bare N)", "r²SCAN+rVV10": -2.69, "HSE06-D3(BJ)": -2.98, "rev-vdW-DF2": -2.39, "RPBE": -2.33}], "agreement": {"margin": 0.03, "all methods but RPBE": {"on_each_member's_sign": {"agree": 3, "disagree": 0}, "on_each_pair's_order": {"agree": 2, "disagree": 0, "too_close_to_tell": 1}}, "all methods": {"on_each_member's_sign": {"agree": 3, "disagree": 0}, "on_each_pair's_order": {"agree": 2, "disagree": 0, "too_close_to_tell": 1}}, "HSE06-D3(BJ) against r²SCAN+rVV10": {"on_each_member's_sign": {"agree": 3, "disagree": 0}, "on_each_pair's_order": {"agree": 3, "disagree": 0}, "mean_difference": -0.223, "mean_absolute_difference_as_percent_of_the_mean_size": 8.3, "mean_absolute_difference_in_changes_between_members_as_percent_of_their_mean_size": 44.8}, "rev-vdW-DF2 against r²SCAN+rVV10": {"on_each_member's_sign": {"agree": 3, "disagree": 0}, "on_each_pair's_order": {"agree": 2, "disagree": 0, "too_close_to_tell": 1}, "mean_difference": 0.243, "mean_absolute_difference_as_percent_of_the_mean_size": 9.0, "mean_absolute_difference_in_changes_between_members_as_percent_of_their_mean_size": 41.4}, "RPBE against r²SCAN+rVV10": {"on_each_member's_sign": {"agree": 3, "disagree": 0}, "on_each_pair's_order": {"agree": 2, "disagree": 0, "too_close_to_tell": 1}, "mean_difference": 0.307, "mean_absolute_difference_as_percent_of_the_mean_size": 11.3, "mean_absolute_difference_in_changes_between_members_as_percent_of_their_mean_size": 44.8}}}]}